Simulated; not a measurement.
{"step": "Ir(acac)3* → Ir(CH3C(O)CC(CH3)O)(acac)2* + H*", "covered_by": "acac*, 3 in the cell, or 1.9 a nm²", "abbreviations": {"acac": "acetylacetonate, C5H7O2"}, "face": "Ir(111)", "about": "Part of a network of reactions for the thermal atomic layer deposition of Ir on itself. The slab was cut from the crystal at rev-vdW-DF2's lattice (a = 3.859 Å), and is 11.1 Å thick, with its lowest 67% of atoms held. In rev-vdW-DF2's tests of this slab with Cl, CO and an adatom, a finer k-mesh than the energies' moved an energy of adsorption by up to 0.02 eV (1.0%), a wider cell (where the site was the same) by 0.05 eV (2.3%), and more held layers by 0.06 eV (2.9%), where the percentages are of those energies' mean size.", "method": "Plane-wave PAW DFT in our DFT code. rev-vdW-DF2 made the structures and vibrations, from starts that learned potentials proposed, and r²SCAN+rVV10, optB88-vdW and RPBE are single points on those structures. optB88-vdW is close kin to rev-vdW-DF2, so their agreement shows little. RPBE has no dispersion, so it binds large fragments too weakly, to the slab and to each other. A star marks what is adsorbed. Energies are electronic, with no zero-point energy unless they say so. PET-MAD ran with D3 dispersion. The slab is Ir150, with its lowest 100 atoms held, in a cell of 1.61 nm² by 32.5 Å, with a dipole correction. Its k-mesh is 2×2 shifted for structures and 3×3 shifted for energies, which are extrapolated from a Gaussian smearing of 0.2 eV. Each energy had a search for lower electronic states. rev-vdW-DF2's also tested for a magnet, and the other methods have spin only where it found one. In a bond or a structure the slab's atoms are marked (s) and the layer's (l), and z is from the slab's highest atom under the layer alone. Atoms count as bonded within 1.22 times the sum of their covalent radii plus 0.1 Å, and hollows of different stacking aren't told apart. Wavenumbers are with the slab held still, so by the reduced mass the stretch of a bond to one of its atoms is too low, by up to about half where that atom is much the lighter. The layer is held still too, so the stretch of a heavy atom's bond to one of its light atoms can be several times too low. The layer's copies are spectators, and whatever the equation names is added to them. Every structure has that same count, which stay whole on the slab but are arranged anew, and its energy is taken against the layer alone, as its own search arranged it, which needn't be the lowest way. What is added can squeeze the spectators into the rest of a small cell, which can cost more than on a wide face at this coverage. Only a metal atom that is added, bare or in a complex, may bond to spectators, and not if one of its ligands is their like. Any other bond to one counts as another species, and so as another step. Whether such a layer would form, or last at a process's temperature, isn't tested here. Each reactant and product is at its lowest found, in a cell of its own with the whole layer. But Ir(acac)3* was sought by landing the free molecule, so a lower form may lie behind a barrier. A path may pass through such a form, and the values still count from the given one.", "the_layer_alone_in_rev-vdW-DF2": {"copies_by_their_bonds": {"C to 1 Ir (×2); O to 1 Ir (×2)": 3}}, "search": "The learned potential PET-MAD began 18 scans and 40 guesses with the bonds half made, tried tops in 64 further arrangements of the spectators, and refined the lowest. DFT tried 2 of its lowest paths, and a lower one may exist. Moves between sites, of the spectators too, are taken to be faster than the step.", "known_errors": ["Against 15 barriers of small molecules on Ru, Rh, Ir and NiAl, derived from measurements (three are those of functionals that match molecular beams, one of them RPBE), the mean absolute error was 0.41 eV (46% of the mean size) in rev-vdW-DF2, 0.50 (55%) in r²SCAN+rVV10, 0.35 (39%) in optB88-vdW and 0.16 (18%) in RPBE. On average rev-vdW-DF2 put the 7 from the gas 0.56 eV (77%) too low, the 5 splittings on the surface 0.29 eV (31%) too low and the 3 recombinations 0.28 eV (22%) too high. In rev-vdW-DF2, 29 differences between them of over 0.2 eV (0.87 on average) were 58% off, and 86% had the right sign. So rev-vdW-DF2 missed our pass mark (0.2 eV and 25%, with differences under 50% off and 85% right in sign). RPBE met it. Trends between faces are barely tested. No measured case had a halogen, a precursor or a large ligand, or was on Mo or a silicide.", "In all 26 whole reactions that were checked against tabulated enthalpies (of metal halides, carbonyls and RuO₄), all four methods put the way from the gaseous precursor to the film too far uphill, by a mean 1.6 to 1.9 eV a molecule (47% to 57% of the mean size). Their spread doesn't show this error, and how it's shared among the steps is unknown.", "That check is of clean faces. Among spectators only two values were checked, water's binding among O on Ru and CO's barrier to burning among O on Rh (with 0.44 of a layer, against the measured 0.5), and the mean absolute error was 0.18 eV (20% of the mean size) in rev-vdW-DF2, 0.33 (37%) in r²SCAN+rVV10, 0.18 (21%) in optB88-vdW and 0.27 (30%) in RPBE. These are too few for a pass.", "A lower arrangement may exist. A fragment that is no step's reactant has seldom had such a start.", "Of 161 random states and tops on covered faces, a search twice as long from another seed found one lower by over 0.1 eV for 29 (18%), by 1.12 eV at most, and only a higher one for 25. It found one for 1 of the 2 that had none.", "In 14 random cases with no spin in the narrower cells, VASP's r²SCAN+rVV10 gave the saddles' heights over their two ends within 0.008 eV of this program's on average (1.0% of their mean size), and 0.04 eV at worst."], "outcome": "The top is a saddle that was converged on DFT's forces, with a negative curvature along its mode. DFT relaxations from its two sides gave the structures before and after it. Those could stop at 0.05 eV/Å, so either may be a shelf and no true minimum.", "top_above_the_reactants_eV": {"covered": {"rev-vdW-DF2": 0.9, "r²SCAN+rVV10": 0.38, "optB88-vdW": 1.21, "RPBE": 4.11, "range": "3.73 eV, 226% of their mean size (0.83 eV without RPBE)"}, "clean": {"rev-vdW-DF2": 0.5, "r²SCAN+rVV10": 0.5, "optB88-vdW": 0.57, "RPBE": 0.55}}, "top_above_the_free_molecule_eV": {"covered": {"rev-vdW-DF2": -0.16, "r²SCAN+rVV10": -0.95, "optB88-vdW": -0.23, "RPBE": 4.95, "range": "5.90 eV, 375% of their mean size (0.79 eV without RPBE)", "signs": "differ, but only by RPBE's"}, "clean": {"rev-vdW-DF2": -1.72, "r²SCAN+rVV10": -2.56, "optB88-vdW": -1.65, "RPBE": 2.08}}, "rise_of_the_top_from_the_clean_face_eV": {"rev-vdW-DF2": 1.57, "r²SCAN+rVV10": 1.61, "optB88-vdW": 1.42, "RPBE": 2.88, "range": "1.46 eV, 78% of their mean size (0.19 eV without RPBE)", "signs": "agree"}, "rates": {"about": "By transition-state theory, at kT/h over the highest in free energy of the top and the two sides, with no tunnelling, diffusion or count of equivalent paths. Where two fragments meet, a constant is per site, and is to be multiplied by both coverages. The adsorbate's atoms vibrate harmonically on a rigid slab, with imaginary modes and those under 50 cm⁻¹ raised to that, which understates the entropy of what is loosely bound. They leave out the layer's own vibrations and the entropy of its arrangements. The products apart have no energy here, so no rise to them is counted.", "°C": [200, 300, 400], "forward": {"rev-vdW-DF2_zero_point_change_to_the_top_eV": -0.19, "rev-vdW-DF2_prefactor_over_the_top_at_300_°C_per_s": "6.8e+09", "log10_rate_constant_per_s": {"rev-vdW-DF2": [2.3, 3.6, 4.5], "r²SCAN+rVV10": [7.8, 8.1, 8.4], "optB88-vdW": [-1.0, 0.9, 2.2], "RPBE": [-31.9, -24.7, -19.5], "range": [39.7, 32.8, 27.9], "range_without_RPBE": [8.8, 7.2, 6.2]}}, "from_the_gas": {"about": "Of an ideal gas that is trapped at every collision, and then either leaves or takes this step, on 15 sites a nm². It assumes a free way to where the path begins, which may be a ready hole in the layer, so the real chance may be orders of magnitude lower.", "collisions_per_site_and_s_at_10_Pa": [3600.0, 3300.0, 3100.0], "log10_chance_per_collision_if_the_way_in_is_free": {"rev-vdW-DF2": [-7.3, -7.8, -8.1], "r²SCAN+rVV10": [0.0, -0.9, -2.2], "optB88-vdW": [-6.5, -7.1, -7.5], "RPBE": [-61.7, -52.7, -46.4], "range": [61.7, 51.8, 44.2], "range_without_RPBE": [7.3, 6.9, 5.9]}}}, "in_rev-vdW-DF2": {"apart": {"Ir(acac)3*": "no bond to the slab", "H*": "H to 1 Ir"}, "along_the_path": {"before": {"eV_against_the_top_on_the_structures_mesh": -0.27, "parting_C8–H9_Å": 1.14, "bonded": "C to 1 Ir (×4); O to 1 Ir"}, "top": {"eV_against_the_top_on_the_structures_mesh": 0.0, "parting_C8–H9_Å": 1.51, "bonded": "C to 2 Ir; H to 1 Ir; C to 1 Ir (×3); O to 1 Ir"}, "after": {"eV_against_the_top_on_the_structures_mesh": -0.47, "parting_C8–H9_Å": 2.8, "bonded": "C to 2 Ir; H to 2 Ir; C to 1 Ir (×3); O to 1 Ir"}}, "at_the_top": {"bonds_to_the_slab_Å": {"C8–Ir(s)": [2.18, 2.21], "H9–Ir(s)": [1.66], "C10–Ir(s)": [2.12], "C36–Ir(s)": [2.17], "C38–Ir(s)": [2.14], "O43–Ir(s)": [2.24]}, "own_bonds_Å": {"C2–C6": 1.49, "Ir1–O7": 2.0, "C6–O7": 1.28, "C6–C8": 1.46, "C8–C10": 1.52, "C10–C11": 1.52, "Ir1–O15": 1.96, "C10–O15": 1.36, "C16–C20": 1.51, "Ir1–O21": 2.03, "C20–O21": 1.28, "C20–C22": 1.4, "C22–C24": 1.41, "C24–C25": 1.51, "Ir1–O29": 2.04, "C24–O29": 1.28, "C30–C34": 1.49, "Ir1–O35": 2.02, "C34–O35": 1.27, "C34–C36": 1.45, "C36–C38": 1.52, "C38–C39": 1.52, "Ir1–O43": 2.03, "C38–O43": 1.45}, "bader_charge_e": -0.48, "bader_charges_e": {"Ir1": 1.6, "C2": 0.0, "C6": 0.75, "O7": -1.04, "C8": -0.21, "C10": 0.51, "C11": 0.02, "O15": -0.98, "C16": 0.02, "C20": 0.73, "O21": -1.06, "C22": -0.06, "C24": 0.76, "C25": 0.02, "O29": -1.07, "C30": -0.0, "C34": 0.78, "O35": -1.06, "C36": -0.12, "C38": 0.33, "C39": 0.01, "O43": -0.93}, "work_function_eV": {"the_layer_alone": 4.07, "with_it": 3.48}, "wavenumbers_cm-1": "782i 27 39 42 58 65 77 79 90 125 141 143 167 171 178 180 187 201 211 215 221 225 241 245 254 278 281 284 291 296 299 306 337 344 357 400 413 428 442 451 472 488 506 535 543 567 588 611 616 634 649 651 666 678 704 714 763 768 784 827 888 895 927 934 940 971 986 1000 1000 1001 1002 1011 1016 1017 1026 1033 1064 1114 1123 1151 1181 1187 1261 1267 1327 1328 1334 1345 1347 1350 1356 1369 1391 1395 1397 1402 1404 1410 1418 1420 1420 1421 1426 1428 1456 1490 1516 1537 1936 2873 2879 2911 2918 2926 2945 2950 2952 2988 3006 3006 3007 3013 3025 3036 3048 3049 3051 3075 3108", "to_the_nearest_spectators_Å": ["H37–H(l) 1.77", "H41–H(l) 2.02", "C39–O(l) 2.93"], "structure_Å": "Ir1 0.00 0.00 3.60; C2 2.02 3.67 2.91; H3 2.71 4.08 2.14; H4 2.57 3.65 3.87; H5 1.15 4.33 3.01; C6 1.58 2.27 2.62; O7 0.64 1.88 3.40; C8 2.25 1.38 1.69; H9 3.65 1.92 1.73; C10 2.40 -0.11 1.96; C11 3.65 -0.49 2.74; H12 3.60 -0.06 3.75; H13 3.62 -1.59 2.83; H14 4.59 -0.19 2.25; O15 1.36 -0.83 2.46; C16 2.33 0.15 7.22; H17 2.14 0.53 8.23; H18 2.58 -0.92 7.29; H19 3.21 0.66 6.80; C20 1.15 0.33 6.30; O21 1.34 -0.13 5.12; C22 0.00 0.97 6.77; H23 0.01 1.32 7.80; C24 -1.18 1.19 6.04; C25 -2.36 1.88 6.69; H26 -2.66 2.74 6.08; H27 -3.21 1.19 6.73; H28 -2.12 2.22 7.71; O29 -1.40 0.84 4.83; C30 -0.84 -4.15 3.31; H31 0.14 -4.42 2.90; H32 -0.82 -4.34 4.40; H33 -1.60 -4.76 2.81; C34 -1.06 -2.69 3.08; O35 -0.47 -1.94 3.92; C36 -1.98 -2.26 2.05; H37 -2.85 -2.91 2.19; C38 -2.38 -0.79 1.97; C39 -3.33 -0.31 3.05; H40 -3.09 -0.77 4.02; H41 -3.24 0.78 3.16; H42 -4.38 -0.51 2.79; O43 -1.18 0.01 1.95; Ir(s) 0.97 1.84 -0.02; Ir(s) 3.67 1.86 0.07; Ir(s) 2.35 -0.57 -0.10; Ir(s) -1.75 -2.89 -0.01; Ir(s) -3.12 -0.56 -0.02; Ir(s) -0.41 -0.50 -0.09; H(l) -4.48 -2.36 2.61; H(l) -2.91 2.76 2.97; O(l) -5.05 1.76 1.90"}}, "notes": ["Ir(acac)3* is bound differently on the clean face (C to 1 Ir (×4); O to 1 Ir (×2)), so the two faces' values are of unlike states.", "In RPBE the reactant lies above the free molecule at this structure, so barriers and rates from that state mean little there."], "doubts": ["The barrier to getting through the layer from the gas has no estimate here, and may be what limits this step.", "Some of these results are doubtful; see the notes after them."], "notes_on_the_results": {"doubts": ["In rev-vdW-DF2 1 of 6 starts of Ir(acac)3* didn't stay as they were. The lowest of those bonded to a spectator, or changed or pushed off one, 1.02 eV above the given state."]}, "run_times": ["a search for a fragment's layers with the learned potential PET-MAD (276 atoms): 7,503 s on 16 vCPUs (AMD EPYC).", "anneals by molecular dynamics, and relaxations with a learned potential, and not DFT (192 atoms): 112 s on one shared H100.", "relaxations with a learned potential, and not DFT (192 atoms): 3 s on one shared H100.", "rev-vdW-DF2 relaxation of a slab in our DFT code, 4 runs (192 atoms): 478 to 902 s each on 16 vCPUs (AMD EPYC).", "a run of our DFT code that needed more memory (192 atoms): 279 s on 16 vCPUs (AMD EPYC).", "rev-vdW-DF2 single point on a slab in our DFT code, with a search for lower electronic states (192 atoms): 841 s on 32 vCPUs (AMD EPYC).", "a search for a fragment's poses with the learned potential PET-MAD (193 atoms): 1,381 s on 16 vCPUs (AMD EPYC).", "a search for a step's saddles with the learned potential PET-MAD, 2 runs (193 to 235 atoms): 2,074 to 3,666 s each on 16 vCPUs (AMD EPYC).", "a search for a fragment's poses among spectators with the learned potential PET-MAD (235 atoms): 1,832 s on 16 vCPUs (AMD EPYC).", "rev-vdW-DF2 search for a saddle and its ends in our DFT code, with the learned potential PET-MAD choosing the steps (235 atoms): 1,571 s on 32 vCPUs (AMD EPYC).", "r²SCAN+rVV10 single point on a slab in our DFT code, with a search for lower electronic states (192 atoms): 761 s on 16 vCPUs (AMD EPYC).", "optB88-vdW single point on a slab in our DFT code, with a search for lower electronic states (192 atoms): 290 s on 16 vCPUs (AMD EPYC).", "RPBE single point on a slab in our DFT code, with a search for lower electronic states (192 atoms): 187 s on 16 vCPUs (AMD EPYC).", "rev-vdW-DF2 single point on a slab in our DFT code, with a search for lower electronic states (192 atoms): 154 s on 16 vCPUs (AMD EPYC).", "a run of our DFT code that needed more memory (235 atoms): 3,689 s on 32 vCPUs (Intel Xeon).", "rev-vdW-DF2 single point on a slab in our DFT code, with a search for lower electronic states (235 atoms): 2,026 s on 60 vCPUs (Intel Xeon).", "r²SCAN+rVV10 single point on a slab in our DFT code, with a search for lower electronic states (235 atoms): 612 s on 32 vCPUs (AMD EPYC).", "optB88-vdW single point on a slab in our DFT code, with a search for lower electronic states (235 atoms): 620 s on 32 vCPUs (Intel Xeon).", "RPBE single point on a slab in our DFT code, with a search for lower electronic states (235 atoms): 268 s on 32 vCPUs (Intel Xeon).", "rev-vdW-DF2 force constants of an adsorbate by finite differences in our DFT code, 8 runs (235 atoms): 2,201 to 5,463 s each on 16 vCPUs (AMD EPYC, Intel Xeon)."]}